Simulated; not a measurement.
{"formula": "VO2", "space_group": "P2_1/c", "property": "Raman spectrum", "method": {"name": "harmonic modes at Γ, from force constants by displacements in r²SCAN+U", "program": "The DFT code, with our own scripts for the modes and their symmetries", "known_error": "In our tests on 11 magnets with a gap, ten of them with a U, half of 62 measured Raman lines were met within 1.2%, and nine in ten within 3.8%."}, "notes": ["Scattering by magnons is left out.", "The remaining notes are on the crystal's structure and ground state.", "r²SCAN+U can choose the wrong magnetic order, or give one to a crystal that really has none.", "A U can give moments to a compound with one d electron that really has none, as it does the metal SrVO₃, and VO₂, whose ions really pair."], "caution": "The crystal's structure or ground state is in some doubt; see the notes after the results.", "structure": {"cell": {"a": 5.362, "b": 4.458, "c": 5.351, "beta": 111.95}, "sites": [["V", "4e", 0.2482, 0.01, 0.2363], ["O", "4e", 0.1021, 0.7019, 0.4053], ["O", "4e", 0.4018, 0.2006, 0.6085]], "relaxed_in": "r²SCAN+U (U = 1 eV on V)", "starting_structure": "a measured one from the Crystallography Open Database"}, "values": {"lines_allowed_by_symmetry": 18, "strongest_line_cm-1": null, "strongest_line_percent_of_area": null, "strongest_line_efficiency_1e-9_per_cm_per_sr": null, "total_efficiency_1e-9_per_cm_per_sr": null, "lines": [{"frequency_cm-1": 161, "symmetry": "Ag", "kinetic_energy_and_motion": "O 97%"}, {"frequency_cm-1": 207, "symmetry": "Ag", "kinetic_energy_and_motion": "V 89%"}, {"frequency_cm-1": 241, "symmetry": "Ag", "kinetic_energy_and_motion": "O 90%"}, {"frequency_cm-1": 369, "symmetry": "Ag", "kinetic_energy_and_motion": "O 96%"}, {"frequency_cm-1": 422, "symmetry": "Ag", "kinetic_energy_and_motion": "V 67%, O 33%"}, {"frequency_cm-1": 482, "symmetry": "Ag", "kinetic_energy_and_motion": "O 98%; stretches V–O"}, {"frequency_cm-1": 541, "symmetry": "Ag", "kinetic_energy_and_motion": "O 100%; stretches V–O"}, {"frequency_cm-1": 622, "symmetry": "Ag", "kinetic_energy_and_motion": "O 70%, V 30%; stretches V–O"}, {"frequency_cm-1": 820, "symmetry": "Bg", "kinetic_energy_and_motion": "O 98%; stretches V–O"}], "other_lines_cm-1": [106, 152, 206, 241, 388, 433, 443, 486, 567], "optical_modes_by_where_symmetry_allows_them": {"Raman": "9Ag + 9Bg", "infrared": "8Au + 7Bu"}}, "ground_state": {"method": "r²SCAN+U", "program": "dft", "energy_above_hull_meV_per_atom": 0, "magnetic_order": "ferromagnetic", "kind_of_order_is_decided_in_this_method": false}, "notes_on_the_results": {"notes": ["Of the 18 lines, 9 are described in full.", "The lines' areas aren't calculated. The DFT code gives a magnet's only in a GGA, and in PBEsol without a U this one has no gap, or almost none.", "A separate calculation of its harmonic spectrum, by frozen waves, found no imaginary mode at its own wavevectors.", "The remaining notes are on the crystal's structure and ground state.", "The magnetic order is undecided, since the lowest states are too close to rank with confidence.", "The gap depends on the order: in r²SCAN+U and on the same k-points, another state, with opposed spins and no net moment, has a gap that is 0.41 eV wider."]}, "run_times": {"this_property": ["r²SCAN+U finite-difference Γ-point phonons with their ground state (12 atoms, 350 k-points, spin-polarised): 7.6 min on 16 vCPUs (AMD EPYC).", "PBEsol single point (12 atoms, 72 k-points, spin-polarised): 4 s on 4 vCPUs (AMD EPYC).", "Together these used 2.0 vCPU-hours."]}}